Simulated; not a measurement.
{"material": "amorphous SiO₂/largely crystalline HfO₂ with an oxide layer of 50% Ca and 50% Dy", "family": "dipole layers between amorphous silica and largely crystalline hafnia", "design": {"dopant": "Ca", "codopant": "Dy", "share": 50}, "added_cations_1e14_per_cm2": {"Ca": 3.63, "Dy": 3.63}, "method": "Learned potentials made this structure. NEP89 quenched the two films, and PET-MAD relaxed them, and then, with every mass set to 25 u, melted the middle of the stack at 5000 K, held it at 3200 K for 4.5 ps, cooled it to 1400 K in 9 ps and then to 100 K, and relaxed it. r²SCAN in our DFT code at 500 eV (PAW, Γ point, dipole correction) then relaxed it for up to 12 steps, towards 0.12 eV/Å. Atoms tagged 0 stayed where the potentials put them, and those tagged 2 moved as one body. The undoped stacks' and crystalline oxides' values were calculated beforehand in our DFT code, with the same PAW files. A threshold shift is the vacuum step of a blank, which is the same stack with a layer of HfO₂, less this stack's. The learned potential is poor for open 4f shells, so it melted Y in place of Dy, and only the DFT relaxation tells the two apart. There Dy is trivalent, with its 4f electrons held in the core, so their levels are left out of the gap.", "check_against_measurements": "This method missed its check: for six elements, differences between mean shifts were 0.32 V off, where 0.25 was allowed and predicting no change gives 0.44. That supports a large change's direction, and not its size. The other quantities are unchecked. No measured shift was compared for Ca. Measured with Dy alone, in other stacks: about −0.25 V from a 1 nm cap, of which an unknown share reached the interface (Van Elshocht et al., Journal of Vacuum Science and Technology B 27, 209, 2009).", "limits": "There is no silicon channel, gate metal or fixed charge, and the layer was put at the interface by hand. The potentials have no explicit long-range electrostatics. PET-MAD's energies favour large dipoles more than r²SCAN's do, so it probably exaggerates differences between layers. The slab's free faces can set its gap. The melt's height is fixed by an assumed volume for each oxide, which the added thickness mostly repeats.", "note": "This is one small glass. Its step scatters from glass to glass by 0.6 to 1.2 V, depending on the layer, so only the mean of many is a prediction. A state's shares are as our DFT code divides it among the atoms, and another division would give other shares.", "caution": "Some of these results are doubtful; see the notes after them.", "zero_of_the_shifts": "The blank only adds HfO₂ to HfO₂, which should shift nothing, yet its vacuum step lies 0.26 ± 0.05 V from that of the stack with no layer, for an unknown cause. So the zero of these shifts is unsure by about that much, and those from the blank were mostly more negative than the measured ones.", "threshold_shift_of_all_cells_V": {"mean": -0.68, "standard_error": 0.082, "cells": 128, "mean_from_the_stack_with_no_layer": -0.415}, "r2SCAN": {"vacuum_step_hafnia_less_silica_eV": -0.76, "slab_gap_eV": 4.479, "highest_filled_state_shares": {"Si": 0.01, "O": 0.95, "Hf": 0.01, "Ca": 0.01, "Dy": 0.02}, "lowest_empty_state_shares": {"Si": 0.0, "O": 0.41, "Hf": 0.58, "Ca": 0.0, "Dy": 0.0}, "threshold_shift_V": -1.215, "largest_force_left_eV_per_angstrom": 0.104, "dopants": {"Ca": {"effective_coordination_number": 4.7, "oxygen_bond_angstrom": 2.323, "share_of_its_oxygens_on_Si": 0.67, "share_of_its_oxygens_on_Hf": 0.39}, "Dy": {"effective_coordination_number": 4.85, "oxygen_bond_angstrom": 2.216, "share_of_its_oxygens_on_Si": 0.7, "share_of_its_oxygens_on_Hf": 0.25}}, "Si_O_Si_bridges": 41, "oxygens_on_one_Si": 15, "O_O_bonds": 0}, "structure_from_the_learned_potentials": {"cell_angstrom": [10.5, 10.5, 29.0], "elements": "Si Si O O O Si O Si Si O O Si O O Si O O O O O O Si O O Si Si Si Si O O O Si O O O O Si O Si O O O O O Si O O O Si O O Si O Si O O Si O O O Si O Si O O O O O Si O Si O O O O Hf O Hf O Hf O O Hf O Hf Hf O O Hf O O O Hf O Hf O Hf O O O Hf O Hf O Hf Hf O Hf O O O O O O O O O O O O Hf O O O O Hf Hf O O Hf O O O Hf Hf Hf O Hf O O Hf O O O Ca Dy O O Dy Dy O O O O O O Ca O O Ca Dy Ca", "tags": "011011000100011110110110101111011001110111111100100100111010000011000100212111112222122221121212211111221112212111212121221212121222212221112211111111111111111111", "positions_angstrom": [[5.265, 9.789, 6.297], [7.518, 5.822, 9.363], [3.167, 1.963, 14.669], [4.364, 3.748, 6.702], [8.808, 5.451, 10.329], [1.547, 5.942, 15.656], [2.082, 4.79, 7.352], [4.171, 7.804, 8.31], [0.012, 1.104, 7.024], [3.553, 0.987, 12.297], [4.382, 6.175, 8.03], [0.307, 8.926, 6.032], [2.952, 1.602, 7.507], [9.224, 2.231, 12.158], [9.174, 8.779, 11.442], [5.668, 3.221, 16.36], [8.953, 9.088, 16.225], [5.263, 8.869, 7.674], [0.134, 5.169, 11.881], [10.022, 10.141, 11.764], [6.665, 4.502, 8.822], [3.632, 10.324, 11.196], [1.729, 2.901, 9.278], [0.81, 10.486, 6.136], [10.024, 0.971, 12.799], [8.231, 9.89, 6.269], [2.526, 7.25, 11.098], [6.819, 0.102, 11.394], [1.547, 7.302, 12.42], [1.088, 1.455, 13.031], [0.596, 0.721, 8.522], [6.81, 4.426, 16.116], [0.386, 6.043, 14.441], [3.448, 6.298, 5.661], [4.139, 8.991, 5.371], [7.573, 9.108, 11.779], [2.609, 2.001, 13.154], [6.821, 3.102, 10.911], [2.056, 1.378, 8.84], [3.65, 6.102, 11.74], [9.352, 8.296, 9.883], [9.369, 0.505, 14.183], [6.546, 6.767, 10.181], [7.193, 10.044, 18.184], [10.471, 5.47, 10.259], [2.806, 3.549, 12.575], [1.498, 8.148, 5.241], [10.365, 4.466, 8.829], [0.254, 6.487, 12.884], [6.758, 9.815, 5.61], [2.825, 8.132, 7.452], [5.779, 3.485, 9.757], [8.307, 6.558, 8.121], [2.994, 7.885, 5.844], [3.718, 7.756, 9.851], [2.85, 0.414, 9.878], [4.046, 4.478, 11.97], [8.932, 0.849, 6.661], [9.52, 7.553, 12.499], [9.318, 9.075, 5.343], [3.603, 5.219, 6.922], [0.397, 2.699, 6.913], [4.455, 2.186, 7.308], [5.073, 0.924, 6.471], [4.414, 4.016, 10.451], [1.312, 6.469, 10.041], [5.297, 2.321, 8.707], [10.45, 8.149, 7.451], [1.056, 3.74, 8.022], [7.609, 0.638, 10.152], [9.045, 8.014, 8.28], [8.076, 9.159, 7.702], [2.027, 5.742, 23.699], [1.941, 7.167, 19.508], [9.022, 5.742, 23.696], [8.767, 8.764, 18.114], [5.498, 7.149, 19.842], [3.759, 6.107, 19.536], [5.541, 9.874, 20.128], [7.255, 0.808, 19.715], [9.016, 2.932, 23.755], [2.021, 0.491, 23.705], [0.274, 1.783, 23.333], [0.277, 0.53, 21.75], [9.063, 3.236, 18.524], [9.029, 9.621, 22.236], [9.027, 0.493, 23.707], [0.273, 3.256, 21.947], [3.774, 7.031, 23.331], [3.673, 2.091, 17.849], [5.681, 4.627, 19.955], [5.524, 8.181, 23.758], [7.254, 6.04, 19.484], [5.52, 0.491, 23.692], [2.092, 8.584, 17.851], [7.282, 0.524, 21.749], [2.025, 4.369, 22.228], [0.176, 4.565, 18.277], [5.808, 8.093, 13.703], [3.777, 4.616, 18.17], [5.42, 3.255, 18.407], [3.75, 9.963, 18.234], [9.02, 4.367, 22.23], [7.26, 5.778, 21.749], [0.312, 5.974, 19.682], [3.59, 0.813, 19.694], [1.9, 1.974, 19.674], [5.517, 4.371, 22.232], [2.027, 2.934, 23.756], [9.198, 7.095, 19.351], [2.025, 8.184, 23.757], [7.293, 2.26, 18.271], [3.935, 7.437, 17.819], [5.374, 1.863, 19.858], [7.279, 8.502, 21.946], [0.08, 1.959, 17.833], [5.52, 5.739, 23.71], [8.986, 9.891, 20.045], [3.762, 0.522, 21.744], [3.113, 8.877, 11.733], [5.525, 9.613, 22.228], [5.517, 2.932, 23.756], [0.276, 9.6, 18.17], [3.776, 8.498, 21.939], [7.828, 3.881, 15.022], [3.769, 1.782, 23.325], [1.971, 3.517, 18.21], [3.772, 3.246, 21.931], [9.116, 1.905, 19.995], [7.274, 7.031, 23.333], [0.277, 8.502, 21.936], [0.279, 5.779, 21.744], [7.267, 3.252, 21.937], [0.27, 0.625, 19.601], [0.277, 7.035, 23.327], [2.026, 9.62, 22.23], [3.779, 5.775, 21.747], [5.526, 8.745, 18.394], [5.24, 4.288, 13.036], [2.217, 9.714, 16.151], [7.27, 1.785, 23.327], [9.03, 8.182, 23.759], [8.873, 4.63, 20.077], [1.995, 9.936, 20.115], [3.928, 4.159, 15.141], [7.242, 2.962, 13.07], [5.878, 5.672, 15.737], [5.414, 9.376, 16.281], [4.755, 7.43, 15.409], [3.927, 0.503, 16.204], [2.057, 4.643, 20.043], [7.124, 7.471, 17.997], [1.798, 4.406, 16.256], [2.985, 6.262, 14.963], [6.695, 0.841, 12.838], [7.402, 4.693, 17.72], [0.087, 0.137, 16.009], [5.265, 10.036, 10.979], [1.219, 7.032, 16.835], [7.485, 9.534, 14.525], [5.45, 7.774, 11.673], [8.781, 2.414, 10.0]]}, "structure_after_r2SCAN": {"cell_angstrom": [10.5, 10.5, 29.0], "elements": "Si Si O O O Si O Si Si O O Si O O Si O O O O O O Si O O Si Si Si Si O O O Si O O O O Si O Si O O O O O Si O O O Si O O Si O Si O O Si O O O Si O Si O O O O O Si O Si O O O O Hf O Hf O Hf O O Hf O Hf Hf O O Hf O O O Hf O Hf O Hf O O O Hf O Hf O Hf Hf O Hf O O O O O O O O O O O O Hf O O O O Hf Hf O O Hf O O O Hf Hf Hf O Hf O O Hf O O O Ca Dy O O Dy Dy O O O O O O Ca O O Ca Dy Ca", "tags": "011011000100011110110110101111011001110111111100100100111010000011000100212111112222122221121212211111221112212111212121221212121222212221112211111111111111111111", "positions_angstrom": [[5.265, 9.789, 6.297], [7.49, 5.84, 9.339], [2.808, 2.128, 14.523], [4.364, 3.748, 6.702], [8.758, 5.441, 10.298], [1.198, 6.037, 15.535], [2.082, 4.79, 7.352], [4.171, 7.804, 8.31], [0.012, 1.104, 7.024], [3.381, 0.975, 12.295], [4.382, 6.175, 8.03], [0.307, 8.926, 6.032], [2.952, 1.602, 7.507], [9.046, 2.335, 11.922], [9.002, 8.816, 11.385], [5.394, 3.361, 16.048], [8.67, 9.177, 15.923], [5.263, 8.869, 7.674], [0.062, 5.2, 11.848], [9.814, 10.188, 11.706], [6.665, 4.502, 8.822], [3.508, 10.314, 11.196], [1.742, 2.904, 9.267], [0.81, 10.486, 6.136], [9.792, 1.087, 12.621], [8.231, 9.89, 6.269], [2.379, 7.286, 11.077], [6.653, 0.13, 11.274], [1.338, 7.383, 12.353], [0.871, 1.506, 12.81], [0.596, 0.721, 8.522], [6.504, 4.6, 15.847], [0.031, 6.163, 14.362], [3.448, 6.298, 5.661], [4.139, 8.991, 5.371], [7.394, 9.138, 11.651], [2.373, 2.068, 12.981], [6.65, 3.156, 10.904], [2.056, 1.378, 8.84], [3.481, 6.132, 11.718], [9.31, 8.316, 9.864], [9.05, 0.771, 14.002], [6.492, 6.792, 10.098], [6.865, 10.179, 17.843], [10.42, 5.468, 10.23], [2.602, 3.56, 12.307], [1.498, 8.148, 5.241], [10.365, 4.466, 8.829], [0.047, 6.555, 12.802], [6.758, 9.815, 5.61], [2.825, 8.132, 7.452], [5.675, 3.551, 9.718], [8.307, 6.558, 8.121], [2.994, 7.885, 5.844], [3.657, 7.77, 9.83], [2.799, 0.394, 9.858], [3.877, 4.507, 11.839], [8.932, 0.849, 6.661], [9.3, 7.576, 12.41], [9.318, 9.075, 5.343], [3.603, 5.219, 6.922], [0.397, 2.699, 6.913], [4.455, 2.186, 7.308], [5.073, 0.924, 6.471], [4.292, 4.14, 10.3], [1.226, 6.5, 9.993], [5.297, 2.321, 8.707], [10.45, 8.149, 7.451], [1.056, 3.74, 8.022], [7.422, 0.683, 10.032], [9.045, 8.014, 8.28], [8.076, 9.159, 7.702], [1.67, 5.885, 23.353], [1.647, 7.305, 19.297], [8.666, 5.884, 23.349], [8.434, 8.88, 17.803], [5.169, 7.288, 19.54], [3.446, 6.216, 19.212], [5.209, 10.022, 19.795], [6.913, 0.944, 19.374], [8.659, 3.075, 23.409], [1.665, 0.634, 23.359], [-0.083, 1.926, 22.987], [-0.079, 0.672, 21.403], [8.716, 3.368, 18.194], [8.673, 9.764, 21.889], [8.671, 0.636, 23.361], [-0.084, 3.399, 21.601], [3.418, 7.174, 22.985], [3.34, 2.204, 17.534], [5.308, 4.772, 19.622], [5.168, 8.324, 23.412], [6.926, 6.174, 19.172], [5.164, 0.634, 23.345], [1.767, 8.731, 17.686], [6.926, 0.667, 21.403], [1.669, 4.512, 21.882], [-0.168, 4.658, 17.98], [5.558, 8.195, 13.564], [3.438, 4.737, 17.814], [5.075, 3.385, 18.088], [3.432, 10.085, 17.937], [8.664, 4.51, 21.883], [6.904, 5.921, 21.403], [-0.003, 6.115, 19.326], [3.255, 0.958, 19.369], [1.555, 2.09, 19.374], [5.161, 4.514, 21.886], [1.67, 3.076, 23.41], [8.87, 7.223, 19.029], [1.668, 8.326, 23.411], [6.943, 2.398, 17.948], [3.601, 7.57, 17.535], [5.031, 2.006, 19.538], [6.923, 8.645, 21.6], [-0.259, 2.056, 17.517], [5.163, 5.882, 23.364], [8.633, 10.027, 19.707], [3.406, 0.665, 21.398], [2.976, 8.872, 11.699], [5.169, 9.756, 21.882], [5.161, 3.074, 23.41], [-0.068, 9.728, 17.862], [3.419, 8.641, 21.592], [7.626, 4.081, 14.85], [3.413, 1.925, 22.979], [1.626, 3.62, 17.917], [3.415, 3.389, 21.584], [8.767, 2.043, 19.662], [6.917, 7.174, 22.987], [-0.079, 8.645, 21.59], [-0.077, 5.922, 21.398], [6.911, 3.394, 21.59], [-0.087, 0.768, 19.267], [-0.079, 7.178, 22.981], [1.67, 9.762, 21.884], [3.422, 5.918, 21.401], [5.206, 8.87, 18.103], [5.029, 4.264, 12.925], [1.909, 9.739, 15.891], [6.914, 1.928, 22.981], [8.673, 8.324, 23.413], [8.522, 4.762, 19.745], [1.654, 10.043, 19.74], [3.6, 4.284, 14.972], [7.112, 2.963, 13.008], [5.538, 5.819, 15.479], [5.097, 9.507, 15.998], [4.381, 7.557, 15.192], [3.572, 0.572, 15.923], [1.724, 4.771, 19.7], [6.791, 7.6, 17.684], [1.431, 4.467, 16.004], [2.616, 6.372, 14.824], [6.499, 0.87, 12.709], [7.058, 4.849, 17.447], [-0.189, 0.229, 15.737], [5.114, 10.037, 10.914], [0.859, 7.065, 16.77], [7.113, 9.659, 14.394], [5.333, 7.783, 11.558], [8.523, 2.502, 9.81]]}, "notes_on_the_results": {"known_limit": "Where our DFT code holds a lanthanide's 4f shell in the core, it uses pslibrary's PAW files with an added f projector. That projector was set by agreement with VASP, so a repeat in VASP isn't wholly independent. "}, "run_times": ["melt and quench of 2 cells with the learned potential PET-MAD, 64 runs (162 atoms): 2,986 to 5,353 s each on 4 vCPUs (AMD EPYC, Intel Xeon).", "r²SCAN relaxation in our DFT code, 128 runs (162 atoms): 137 to 1,012 s each on 16 vCPUs (AMD EPYC, Intel Xeon).", "HSE06 single point in our DFT code, 4 runs (162 atoms): 480 to 729 s each on 16 vCPUs (AMD EPYC)."]}